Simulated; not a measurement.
{"formula": "V4C2SbS", "space_group": "P-6m2", "property": "altermagnetism and spin splitting", "method": {"name": "r²SCAN", "program": "dft", "known_error": "Its classing of a given order agreed with a second analysis for all 137 antiferromagnets in our tests, so it is as sure as the calculated order and structure."}, "notes": ["In the calculated order, spins are opposed in all of the V1–V2 pairs at 2.69 Å and in none of the V1–V1 pairs at 3.15 Å. An element's sites are numbered as they come in the structure. The real crystal's pattern can be another.", "The values leave out spin–orbit coupling.", "The remaining notes are on the crystal's structure and ground state.", "r²SCAN can give a metal moments that are too large, or that the real one lacks, and can choose the wrong order."], "caution": "The crystal's structure or ground state is in some doubt; see the notes after the results.", "structure": {"cell": {"a": 3.148, "c": 11.583}, "sites": [["V", "2g", 0, 0, 0.3596], ["V", "2h", "1/3", "2/3", 0.1885], ["C", "2i", "2/3", "1/3", 0.2694], ["Sb", "1a", 0, 0, 0], ["S", "1d", "1/3", "2/3", 0.5]], "relaxed_in": "r²SCAN", "starting_structure": "a calculated one from the Open Quantum Materials Database"}, "values": {"is_altermagnet": false, "largest_spin_moment_within_a_sphere_μB": 0.69}, "ground_state": {"method": "r²SCAN", "program": "dft", "energy_above_hull_meV_per_atom": 126, "magnetic_order": "antiferromagnetic", "kind_of_order_is_decided_in_this_method": false}, "notes_on_the_results": {"notes": ["It isn't an altermagnet, since a translation takes one spin's atoms to the other's, which makes the two spins' bands the same at every k-point. None of the orders that were searched is one.", "The remaining notes are on the crystal's structure and ground state.", "The magnetic order is undecided, since the lowest states are too close to rank with confidence."]}}